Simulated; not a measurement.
{"formula": "Na4CdSi2Se6", "space_group": "C2", "property": "electric field gradients and quadrupole couplings", "method": {"name": "r²SCAN", "program": "dft", "known_error": "In our tests on 74 crystals, 83 quadrupole couplings of various elements lay typically 10% from the measured ones, and within 25% four times in five, though small ones can be far off."}, "notes": ["The gradients are for atoms at rest. Vzz is the tensor's principal value of largest size. A coupling is the size of eQVzz/h, for the isotope's tabulated quadrupole moment Q (Stone, IAEA, INDC(NDS)-0833, 2021). A site's number counts its element's sites in the structure's order.", "The remaining notes are on the crystal's structure and ground state.", "The gap in r²SCAN is typically 20 to 30% too narrow, by our tests."], "structure": {"cell": {"a": 7.761, "b": 11.962, "c": 7.052, "beta": 106.95}, "sites": [["Na", "2a", 0, 0, 0], ["Na", "2a", 0, 0.3117, 0], ["Na", "2a", 0, 0.6449, 0], ["Na", "2b", 0, 0.4702, 0.5], ["Cd", "2b", 0, 0.8333, 0.5], ["Si", "4c", 0.1567, 0.1521, 0.5546], ["Se", "4c", 0.2353, 0.991, 0.7372], ["Se", "4c", 0.2401, 0.8055, 0.2546], ["Se", "4c", 0.2403, 0.6588, 0.7159]], "relaxed_in": "r²SCAN", "starting_structure": "a guess, made by putting other elements into another crystal's structure, and relaxing or resizing it with learned potentials"}, "values": {"sites": {"Na1": {"Vzz_1e21_V_per_m2": -0.82, "asymmetry": 0.49, "Vzz_axis": "towards a neighbouring Se", "isotope": "23Na", "quadrupole_coupling_size_MHz": 2.06, "highest_NQR_line_MHz": 1.07}, "Na2": {"Vzz_1e21_V_per_m2": 0.4, "asymmetry": 0.13, "Vzz_axis": "along b", "isotope": "23Na", "quadrupole_coupling_size_MHz": 1.01, "highest_NQR_line_MHz": 0.505}, "Na3": {"Vzz_1e21_V_per_m2": 0.94, "asymmetry": 0.31, "Vzz_axis": "towards a neighbouring Se", "isotope": "23Na", "quadrupole_coupling_size_MHz": 2.38, "highest_NQR_line_MHz": 1.21}, "Na4": {"Vzz_1e21_V_per_m2": 0.25, "asymmetry": 0.79, "Vzz_axis": "along c", "isotope": "23Na", "quadrupole_coupling_size_MHz": 0.616, "highest_NQR_line_MHz": 0.338}, "Cd": {"Vzz_1e21_V_per_m2": 2.06, "asymmetry": 0.56}, "Si": {"Vzz_1e21_V_per_m2": -3.32, "asymmetry": 0.13}, "Se1": {"Vzz_1e21_V_per_m2": 23.7, "asymmetry": 0.66}, "Se2": {"Vzz_1e21_V_per_m2": 25.3, "asymmetry": 0.52}, "Se3": {"Vzz_1e21_V_per_m2": 24.6, "asymmetry": 0.46}}}, "ground_state": {"method": "r²SCAN", "program": "dft", "energy_above_hull_meV_per_atom": 0, "magnetic_order": "none"}, "run_times": {"this_property": ["r²SCAN single point with electric field gradients (13 atoms, 150 k-points): 20 s on 16 vCPUs (Intel Xeon)."]}}